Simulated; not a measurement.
{"formula": "CuCo(SO4)2", "space_group": "P2_1/c", "property": "electric field gradients and quadrupole couplings", "method": {"name": "r²SCAN+U (U = 2.3 eV on Co)", "program": "dft", "known_error": "In our tests on 74 crystals, none a known magnet or with a U, 83 quadrupole couplings lay typically 10% from the measured ones, but small ones can be far off, and in four salts with nearly degenerate d orbitals Fe's Mössbauer splittings were mostly 1.6 to 3 times too large."}, "notes": ["The gradients are for atoms at rest. Vzz is the tensor's principal value of largest size. A coupling is the size of eQVzz/h, for the isotope's tabulated quadrupole moment Q (Stone, IAEA, INDC(NDS)-0833, 2021). A site's number counts its element's sites in the structure's order.", "The gradients are those of the magnetic state, whose order, uneven filling of the orbitals or slight distortion can give a site a gradient or an asymmetry that the structure's symmetry forbids. Where it makes a site's atoms differ, the largest is given. An NQR line leaves out the hyperfine field of that order, which would split it.", "The remaining notes are on the crystal's structure and ground state.", "r²SCAN+U can choose the wrong magnetic order, or give one to a crystal that really has none."], "caution": "The crystal's structure or ground state is in some doubt; see the notes after the results.", "structure": {"cell": {"a": 4.843, "b": 8.45, "c": 7.97, "beta": 122.2}, "sites": [["Cu", "2a", 0, 0, 0], ["Co", "2d", 0.5, 0, 0.5], ["S", "4e", 0.1903, 0.1828, 0.7283], ["O", "4e", 0.1201, 0.6365, 0.9486], ["O", "4e", 0.1873, 0.1379, 0.2412], ["O", "4e", 0.2355, 0.1231, 0.915], ["O", "4e", 0.4685, 0.1316, 0.716]], "relaxed_in": "r²SCAN+U (U = 2.3 eV on Co)", "starting_structure": "a guess, made by putting other elements into another crystal's structure, and relaxing or resizing it with learned potentials"}, "values": {"sites": {"Cu": {"Vzz_1e21_V_per_m2": -15.3, "asymmetry": 0.05, "Vzz_axis": "at 85° to its shortest bond (to O)", "isotope": "63Cu", "quadrupole_coupling_size_MHz": 81.4, "highest_NQR_line_MHz": 40.7}, "Co": {"Vzz_1e21_V_per_m2": -9.25, "asymmetry": 0.18, "isotope": "59Co", "quadrupole_coupling_size_MHz": 94.0, "highest_NQR_line_MHz": 20.1}, "S": {"Vzz_1e21_V_per_m2": -1.81, "asymmetry": 0.68, "isotope": "33S", "quadrupole_coupling_size_MHz": 3.03, "highest_NQR_line_MHz": 1.63}, "O1": {"Vzz_1e21_V_per_m2": 13.9, "asymmetry": 0.21, "isotope": "17O", "quadrupole_coupling_size_MHz": 8.58, "highest_NQR_line_MHz": 2.55}, "O2": {"Vzz_1e21_V_per_m2": 14.1, "asymmetry": 0.65, "isotope": "17O", "quadrupole_coupling_size_MHz": 8.76, "highest_NQR_line_MHz": 2.45}, "O3": {"Vzz_1e21_V_per_m2": 14.7, "asymmetry": 0.3, "isotope": "17O", "quadrupole_coupling_size_MHz": 9.1, "highest_NQR_line_MHz": 2.68}, "O4": {"Vzz_1e21_V_per_m2": 14.1, "asymmetry": 0.22, "isotope": "17O", "quadrupole_coupling_size_MHz": 8.72, "highest_NQR_line_MHz": 2.59}}}, "ground_state": {"method": "r²SCAN+U", "program": "dft", "energy_above_hull_meV_per_atom": 0, "magnetic_order": "antiferromagnetic"}, "notes_on_the_results": {"notes": ["Among the atoms of Cu, Vzz lies along 2 different directions.", "By Löwdin's projections, Cu's d orbitals hold 9.25 electrons, and dxy + dx²−y² − (dxz + dyz)/2 − dz² is −0.66, with z along the axis of Vzz. These counts move charge from anions to cations, so they compare only between sites with like neighbours, and to about 0.03 electron. A positive imbalance makes Vzz more positive, but uneven p orbitals, which aren't counted, often outweigh it.", "The remaining notes are on the crystal's structure and ground state.", "The electrons with a U may settle in several states, and this is the lowest that a search found in this cell.", "The crystal has moments on Cu, which has no U, and in our tests on such compounds the gap in r²SCAN+U was typically a third of HSE06's."]}, "run_times": {"this_property": ["r²SCAN+U single point with electric field gradients (24 atoms, 144 k-points, spin-polarised): 60 s on 16 vCPUs (AMD EPYC).", "r²SCAN+U single point (24 atoms, 144 k-points, spin-polarised): 1.7 min on 16 vCPUs (Intel Xeon).", "Together these used 43 vCPU-minutes."]}}